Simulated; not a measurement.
{"material": "amorphous Si₉₂O₈ at 2.261 g/cm³", "family": "covalent amorphous films", "design": {"base": "Si", "second": "O", "second_percent": 8, "third": null, "third_percent": 0, "fourth": null, "fourth_percent": 0, "packing": 96}, "nominal_atomic_percent": {"O": 8.0, "Si": 92.0}, "method": "One cell of this glass, which learned potentials quenched from the melt and DFT then relaxed. One cell's values scatter about the glass's. Springs hindered gas molecules from forming while it was hot, and where there is Si they also hinder any O from bonding to C or H. The density is an input. So fast a quench leaves far more dangling bonds than a real film has, and the composition may really crystallise or unmix. VASP then calculated the cells in r²SCAN+rVV10 at one k-point, without spin. A learned potential proposes how the ions follow a strain or a field, and directions in which it slides are pinned. That can leave one cell's modulus a fifth too high. The moduli are Voigt's averages, an upper bound. Neighbours are counted within 0.4 Å of the sum of their covalent radii but not across four-membered rings, and their means are over the atoms other than hydrogen. The mean bond length averages each kind of bond's median, and leaves out bonds to hydrogen. The formation energy is from the elements' crystals and molecules, with no correction. The electrons' responses are plain r²SCAN's. The spectrum is of independent electrons on a finer mesh, with the empty bands raised by HSE06's shift. The index is at 633 nm, from ε∞ in a finite field, with that spectrum's dispersion.", "check_against_measurements": {"summary": "Against measurements on deposited films, at their measured densities, this method's mean error, and its root-mean-square error in a change, were: Young's modulus 15% high and 31% (9 cases, and 4 with no value); index 31% high and 76% (10 cases, and 7 with no value); dielectric constant κ 4% low and 23% (13 cases, and 1 with no value). Over amorphous materials of all sorts, they were 1% high and 2% for 50 bond lengths, and 1% high and 13% for 53 coordination numbers. The index did no better than predicting no change. No formation energy or thermal conductivity was compared.", "properties": {"Young's modulus": {"bar": "missed, with an error in a change of 31%, against a bar of 22% and 143% for predicting no change", "least_change_taken_as_resolved": "37%"}, "dielectric constant κ": {"bar": "missed, with an error in a change of 23%, against a bar of 15% and 40% for predicting no change", "least_change_taken_as_resolved": "27%"}, "mean bond length": {"bar": "missed, with an error in a change of 2.7% among films, against a bar of 2% and 22% for predicting no change", "least_change_taken_as_resolved": "4%"}, "mean coordination number": {"bar": "missed, with an error in a change of 13% (15% among films), against a bar of 10% and 69% for predicting no change", "least_change_taken_as_resolved": "17%"}}, "failed": {"refractive index": "an error in a change of 76%, against a bar of 3.5% and 18% for predicting no change"}}, "atoms_in_the_cell": {"O": 8, "Si": 92}, "density_g_per_cm3": 2.261, "youngs_modulus_gpa": 110.666, "mean_coordination": 3.84, "mean_bond_length_angstrom": 2.315, "formation_energy_ev_per_atom": -0.094, "pressure_gpa": -0.788, "bulk_modulus_gpa": 68.624, "shear_modulus_gpa": 44.941, "hse06_gap_between_levels_at_gamma_ev": 0.516, "failures": ["It gave no response to a field. Its ε∞ was very uneven or far too large, as a level in the gap can make it, and is left out."], "structure_from_the_learned_potential": {"cubic_cell_side_angstrom": 12.582, "positions_angstrom": {"O": [[1.879, 8.411, 7.383], [12.358, 9.891, 7.835], [3.974, 10.045, 7.291], [1.564, 9.741, 9.617], [3.15, 8.734, 5.117], [2.943, 8.745, 11.536], [1.773, 10.789, 6.246], [0.121, 12.517, 7.312]], "Si": [[9.118, 0.271, 8.808], [5.227, 3.058, 4.673], [8.332, 4.387, 6.632], [5.478, 9.378, 7.499], [9.461, 3.394, 4.882], [12.187, 3.313, 7.263], [6.788, 8.213, 0.239], [9.111, 6.38, 2.672], [8.079, 11.13, 10.037], [5.76, 3.113, 2.313], [4.737, 0.82, 5.252], [5.133, 6.902, 3.203], [1.196, 11.602, 12.239], [4.718, 5.113, 1.714], [2.431, 1.441, 5.166], [8.729, 2.525, 9.621], [3.061, 7.624, 0.148], [11.198, 0.391, 10.349], [12.142, 1.762, 3.086], [8.549, 6.618, 0.369], [12.117, 6.238, 11.48], [7.694, 10.907, 2.908], [2.941, 3.721, 4.728], [6.747, 10.53, 5.89], [5.821, 5.843, 10.187], [0.219, 11.012, 6.722], [2.018, 11.414, 1.95], [1.008, 1.326, 7.097], [11.547, 10.704, 4.87], [11.883, 8.531, 1.87], [9.278, 7.861, 7.452], [8.361, 4.413, 12.235], [2.459, 1.597, 8.876], [4.758, 8.491, 1.549], [10.978, 7.363, 3.736], [0.989, 0.893, 10.665], [8.102, 9.306, 4.5], [1.258, 2.793, 11.989], [3.09, 3.937, 11.081], [2.436, 10.16, 10.916], [8.856, 8.811, 9.672], [10.099, 7.536, 11.365], [1.726, 0.906, 2.998], [0.045, 10.509, 2.792], [10.853, 0.305, 4.466], [11.424, 11.433, 12.15], [9.44, 4.109, 2.715], [2.523, 2.232, 1.29], [5.854, 1.132, 7.346], [2.705, 9.492, 6.477], [12.573, 5.733, 4.383], [6.199, 3.461, 6.87], [9.131, 0.09, 2.73], [8.79, 1.15, 0.621], [4.717, 1.667, 0.692], [5.595, 11.507, 4.005], [7.859, 3.096, 1.422], [12.556, 6.663, 9.183], [2.861, 3.995, 8.805], [4.244, 5.715, 12.023], [6.026, 10.037, 9.638], [4.342, 10.759, 2.1], [1.969, 5.677, 5.676], [3.753, 7.16, 5.124], [1.094, 5.08, 7.801], [10.008, 3.995, 8.265], [5.326, 7.042, 6.901], [10.174, 8.858, 5.387], [11.782, 3.581, 4.978], [7.581, 11.91, 12.237], [8.8, 1.166, 4.894], [7.595, 6.599, 6.302], [10.264, 6.281, 8.903], [11.354, 12.297, 1.807], [7.35, 7.151, 4.012], [6.757, 8.007, 10.49], [10.123, 2.223, 11.492], [6.926, 3.802, 10.563], [7.85, 12.539, 6.735], [4.903, 5.059, 8.136], [0.788, 8.81, 8.549], [11.725, 3.866, 12.056], [10.404, 9.42, 0.254], [0.68, 5.274, 2.241], [0.797, 7.056, 0.751], [8.161, 10.002, 0.816], [5.246, 11.999, 0.236], [4.602, 0.818, 9.389], [11.563, 3.716, 1.785], [2.7, 4.212, 2.453], [5.0, 2.503, 11.068], [4.422, 11.387, 10.633]]}}, "structure_relaxed_by_dft": {"cubic_cell_side_angstrom": 12.582, "positions_angstrom": {"O": [[1.883, 8.432, 7.355], [12.361, 9.909, 7.812], [3.957, 10.075, 7.266], [1.58, 9.778, 9.59], [3.146, 8.747, 5.08], [2.89, 8.728, 11.521], [1.756, 10.798, 6.191], [0.12, 12.538, 7.275]], "Si": [[9.14, 0.278, 8.789], [5.302, 3.07, 4.674], [8.364, 4.395, 6.657], [5.451, 9.398, 7.512], [9.434, 3.387, 4.883], [12.186, 3.332, 7.308], [6.736, 8.23, 0.231], [9.106, 6.391, 2.666], [8.073, 11.146, 10.027], [5.838, 3.116, 2.297], [4.77, 0.838, 5.258], [5.142, 6.888, 3.206], [1.167, 11.609, 12.244], [4.761, 5.105, 1.707], [2.461, 1.455, 5.181], [8.724, 2.526, 9.633], [3.029, 7.616, 0.142], [11.209, 0.291, 10.277], [12.173, 1.818, 3.21], [8.479, 6.653, 0.388], [12.103, 6.228, 11.48], [7.675, 10.879, 2.909], [3.004, 3.726, 4.744], [6.749, 10.5, 5.901], [5.832, 5.819, 10.201], [0.205, 11.028, 6.681], [1.995, 11.428, 1.959], [1.017, 1.343, 7.108], [11.519, 10.689, 4.84], [11.859, 8.486, 1.869], [9.262, 7.879, 7.478], [8.586, 4.469, 12.187], [2.486, 1.612, 8.889], [4.726, 8.48, 1.558], [10.993, 7.318, 3.756], [0.991, 0.905, 10.674], [8.111, 9.294, 4.51], [1.238, 2.815, 12.015], [3.1, 3.918, 11.108], [2.419, 10.17, 10.924], [8.833, 8.842, 9.697], [10.049, 7.454, 11.3], [1.731, 0.92, 3.017], [0.001, 10.499, 2.742], [10.799, 0.245, 4.372], [11.392, 11.401, 12.134], [9.45, 4.121, 2.721], [2.537, 2.238, 1.304], [5.877, 1.128, 7.369], [2.7, 9.514, 6.439], [12.573, 5.688, 4.391], [6.229, 3.456, 6.893], [9.04, 0.117, 2.7], [8.802, 1.155, 0.566], [4.738, 1.673, 0.726], [5.579, 11.486, 4.026], [7.915, 3.138, 1.341], [12.579, 6.69, 9.189], [2.872, 4.003, 8.827], [4.24, 5.71, 12.036], [5.998, 10.057, 9.652], [4.324, 10.747, 2.109], [1.981, 5.669, 5.677], [3.756, 7.174, 5.117], [1.112, 5.102, 7.816], [10.035, 3.999, 8.321], [5.317, 7.044, 6.908], [10.181, 8.829, 5.402], [11.766, 3.539, 5.024], [7.555, 11.937, 12.205], [8.756, 1.157, 4.854], [7.587, 6.607, 6.309], [10.266, 6.309, 8.961], [11.313, 12.312, 1.766], [7.347, 7.149, 4.016], [6.731, 8.009, 10.482], [10.187, 2.114, 11.438], [6.992, 3.83, 10.645], [7.866, 12.521, 6.723], [4.907, 5.06, 8.148], [0.799, 8.83, 8.533], [11.634, 3.855, 12.045], [10.366, 9.403, 0.263], [0.679, 5.211, 2.249], [0.782, 7.006, 0.763], [8.121, 10.019, 0.791], [5.23, 12.0, 0.252], [4.637, 0.845, 9.424], [11.551, 3.671, 1.779], [2.74, 4.214, 2.47], [5.046, 2.536, 11.112], [4.399, 11.407, 10.655]]}}, "run_times": ["melt and quenches on learned NEPs in LAMMPS, and an anneal on PET-MAD-S 1.6, 6 runs (100 atoms): 2,484 to 3,308 s each on 4 vCPUs (AMD EPYC).", "r²SCAN+rVV10 relaxation in VASP, 6 runs (100 atoms): 368 to 1,954 s each on 16 vCPUs (AMD EPYC).", "r²SCAN response to a field in VASP, with no result: 195 s on 16 vCPUs (AMD EPYC).", "r²SCAN+rVV10 elastic constants in VASP, 6 runs (100 atoms): 1,213 to 2,177 s each on 16 vCPUs (AMD EPYC, Intel Xeon).", "HSE06 levels in VASP, 4 runs (100 atoms): 141 to 361 s each on 16 vCPUs (AMD EPYC, Intel Xeon).", "r²SCAN optical spectrum in VASP, 4 runs (100 atoms): 528 to 1,384 s each on 16 vCPUs (AMD EPYC, Intel Xeon).", "r²SCAN response to a field in VASP, 3 runs (100 atoms): 1,619 to 2,551 s each on 16 vCPUs (AMD EPYC).", "r²SCAN+rVV10 force constants in VASP, 3 runs (100 atoms): 795 to 1,614 s each on 16 vCPUs (AMD EPYC, Intel Xeon)."]}